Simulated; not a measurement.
{"what": "The passage of one Y atom through monolayer 1H-MoS₂ with Re in place of one Mo.", "series": ["Metals through monolayer 1H-MoS₂ with Re in place of one Mo (the metal changes)", "Y through openings in monolayer 1H-MoS₂ (the opening changes)"], "method": "Plane-wave PAW DFT in our DFT code, with a smooth cutoff about 450 eV, Gaussian smearing of 0.01 eV, a dipole correction and a search for lower electronic states at each minimum and top. Structures, and every value that names no other method, are from r²SCAN+rVV10 on Γ alone, at its own lattice constant. The values of HSE06+rVV10, rev-vdW-DF2, RPBE are single points at those structures, and not their own minima or saddles. HSE06's rVV10 has our DFT code's own fitted damping. RPBE has no dispersion. Each value under energies includes the change that r²SCAN+rVV10 gave on a Γ-centred 3×3 k-mesh. The periodic cell is neutral, with one guest, and the sheet free-standing, with no substrate, metal film or field. Energies are static, with no zero-point or thermal terms, and with collinear spin and no spin–orbit coupling.", "search": "The learned potential PET-MAD-S 1.6 proposed the structures: it dropped the atom on up to ten spots of each face (or of one, where they're alike) and put it at 16 random places in the sheet, all within 2.4 Å of the defect's middle, and relaxed 8 ways through, of which 3 had their minima relaxed in DFT. The minima and tops given here were then relaxed in r²SCAN+rVV10, with every atom free and the cell fixed, the tops by a climbing elastic band. The atom was also dropped into the widest channel in r²SCAN+rVV10 itself. The path is the lowest over all those hops, which may be joined through copies by symmetry. Hops that looked far lower than the highest weren't climbed. No path was tried on which the atom stays behind in place of one of the sheet's, so a lower route may exist.", "lab_check": "The barriers are unchecked, as we found no measured one for a metal's passage through a known opening. Against related measurements, mostly on supported sheets or bulk crystals, r²SCAN+rVV10 missed two of our marks. Taking a top under the free atom's energy plus 0.3 eV as passable, it gave 4 of 5 reported outcomes (3 of them inferred with DFT's help), but not the only one that was blocked, Au at bilayer silica. For K on graphene it gave a binding 46% (0.46 eV) stronger, and a height just over 7% lower, than those on graphite, against marks of 25% and 7%. It met our marks on 6 bond lengths in graphene's holes (1.2% off on average; 4 are EXAFS fits of N-doped carbon powders) and on adatoms' sites and magnetism (5 of 6 right, but not Co's site).", "known_errors": "The search can miss a lower path or minimum. A second one, with other random starts and twice the effort, moved 5 of 58 random cases' barriers by over 0.1 eV: one down by 0.4 eV (53%), and four up by 8 to 14%. Another learned potential led DFT to a barrier over 0.1 eV lower in 2 of 27 (by 4 to 5%), and to such a deeper minimum in 1 of 28 (by 7% of its binding). Cells about twice as large moved 10 barriers by 0.05 eV on average (1.5% of their mean, but 45% of the smallest), and their binding energies by up to 7%, though the cases that depend most on the k-mesh weren't among them. In 4 cases VASP, on the same structures, differed by up to 0.02 eV in the barrier (at most 8%) and up to 0.13 eV in the binding energy (29% of that one).", "definitions": "A minimum counts if the guest has pulled none of the sheet's atoms from its place and lies within 3.2 Å of the defect's axis, or else only where no other was found. A landing is the lowest such one that an atom dropped from that side relaxed into, which can lie within the sheet, or at which the proposed paths stopped at over 2.1 Å from the middle on that side, if the way from there has the same top. A barrier is the path's top over that landing, so it leaves out the energy to get away again afterwards. The binding energy is the free atom's and the empty sheet's, less that of the deepest minimum that counts, which needn't lie on the path. A height is over the sheet's middle plane, as that lies about the atom. The solid metal is hcp Y.", "empty_sheet": {"cell": "Mo26S54Re1", "unstrained_lattice_constant_A": 3.172, "faces_are_alike": true, "widest_straight_channel_radius_to_the_nuclei_A": 1.83, "cell_moment_muB": {"r²SCAN+rVV10": 1.0, "HSE06+rVV10": 1.0, "rev-vdW-DF2": 1.0, "RPBE": 1.0}, "about_the_moments": "On the finer k-mesh r²SCAN+rVV10 gives the cell 0.78 μB, so these moments, and the splitting of any levels, come partly from the coarser one.", "highest_filled_and_lowest_empty_level_from_the_upper_vacuum_eV": {"r²SCAN+rVV10": [-4.59, -4.41], "HSE06+rVV10": [-4.72, -4.29]}, "about": "This is the lowest form that was found from starts near the plain cut. One whose atoms have hopped to other sites could be lower.", "largest_move_as_the_opening_relaxed_A": 0.03}, "free_atom_moment_muB": {"r²SCAN+rVV10": 1.0, "HSE06+rVV10": 1.0, "rev-vdW-DF2": 1.0, "RPBE": 1.0}, "outcome": "A trap lies on the path, out of which the atom has to climb about 4.7 eV in r²SCAN+rVV10, more than the barrier from above.", "energies": {"barrier_from_above_eV": {"r²SCAN+rVV10": 3.66, "HSE06+rVV10": 3.04, "rev-vdW-DF2": 3.64, "RPBE": 3.96}, "binding_energy_eV": {"r²SCAN+rVV10": 3.26, "HSE06+rVV10": 3.39, "rev-vdW-DF2": 3.12, "RPBE": 2.41}, "top_over_the_free_atom_eV": {"r²SCAN+rVV10": 0.4, "HSE06+rVV10": -0.35, "rev-vdW-DF2": 0.52, "RPBE": 1.55}, "deepest_minimum_over_the_solid_metal_eV": {"r²SCAN+rVV10": 1.08}, "top_over_the_solid_metal_eV": {"r²SCAN+rVV10": 4.74}, "deepest_minimum_over_an_adatom_on_the_perfect_sheet_eV": {"r²SCAN+rVV10": -0.62, "HSE06+rVV10": -0.8, "rev-vdW-DF2": -0.58, "RPBE": -0.61}, "top_over_an_adatom_on_the_perfect_sheet_eV": {"r²SCAN+rVV10": 3.05, "HSE06+rVV10": 2.24, "rev-vdW-DF2": 3.05, "RPBE": 3.35}}, "agreement": {"barrier_from_above": "The 4 functionals span 0.92 eV (25% of r²SCAN+rVV10's value), and agree on the sign.", "binding_energy": "The 4 functionals span 0.98 eV (30% of r²SCAN+rVV10's value), and agree on the sign.", "top_over_the_free_atom": "The 4 functionals span 1.90 eV (475% of r²SCAN+rVV10's value), and differ in sign."}, "landing_from_above": {"height_A": 2.78, "nearest_neighbours_A": {"S": [2.42, 2.52, 2.52], "Re": [2.98]}, "guest_hirshfeld_moment_muB": 0.0, "guest_bader_charge_e": 1.77, "sheet_bonds_opened": ["Re–S from 2.38 to 3.58 Å"], "largest_move_of_a_sheet_atom_A": 0.84, "cell_moment_muB": {"r²SCAN+rVV10": 0.0, "HSE06+rVV10": 0.0, "rev-vdW-DF2": 0.0, "RPBE": 0.0}, "highest_filled_and_lowest_empty_level_from_the_upper_vacuum_eV": {"r²SCAN+rVV10": [-4.26, -3.67], "HSE06+rVV10": [-4.47, -3.54]}}, "top_of_the_path": {"height_A": 0.59, "nearest_neighbours_A": {"S": [2.43, 2.54, 2.7, 2.7], "Re": [2.59], "Mo": [2.92, 2.92, 3.38, 3.38]}, "guest_hirshfeld_moment_muB": 0.0, "guest_bader_charge_e": 1.69, "sheet_bonds_opened": ["Mo–Re from 3.18 to 3.74 Å", "Mo–Re from 3.18 to 5.10 Å", "Mo–Re from 3.18 to 3.74 Å", "Mo–Re from 3.18 to 5.10 Å", "Re–S from 2.38 to 4.96 Å", "Re–S from 2.38 to 4.15 Å"], "sheet_bonds_made": ["Re–S from 3.99 to 2.37 Å", "Re–S from 3.99 to 2.42 Å"], "largest_move_of_a_sheet_atom_A": 1.82, "cell_moment_muB": {"r²SCAN+rVV10": 0.0, "HSE06+rVV10": 0.0, "rev-vdW-DF2": 0.0, "RPBE": 0.0}, "highest_filled_and_lowest_empty_level_from_the_upper_vacuum_eV": {"r²SCAN+rVV10": [-5.49, -4.78], "HSE06+rVV10": [-5.89, -4.61]}, "energy_of_bending_the_sheet_alone_eV": 8.47}, "lower_minimum_with_an_atom_of_the_sheet_out_of_its_place": {"under_the_deepest_that_counts_eV": 1.03, "height_A": -2.63, "from_the_axis_A": 2.0, "nearest_neighbours_A": {"S": [2.34, 3.08, 3.08], "Mo": [3.18, 3.18], "Re": [3.31]}, "sheet_bonds_opened": ["Re–S from 2.38 to 4.94 Å", "Mo–S from 2.41 to 5.33 Å", "Mo–S from 2.41 to 5.33 Å"]}, "path": {"about": "From above to below, in r²SCAN+rVV10, without the finer mesh. Energies count from the landing from above, and the images' include the smearing's entropy.", "steps": [{"minimum_eV": 0.0, "height_A": 2.78, "nearest_neighbours_A": {"S": [2.42, 2.52, 2.52], "Re": [2.98]}}, {"hop": "climbed", "top_eV": 0.6, "images_height_A": [2.78, 2.85, 2.55, 2.69, 3.18, 3.25, 3.29], "images_eV": [0.0, 0.3, -0.64, -0.8, 0.21, 0.6, 0.52], "images_cell_moment_muB": [0.0, 0.0, 0.0, 0.0, 0.0, 4.0, 4.0], "its_dips_relaxed": [{"minimum_eV": -1.03, "height_A": 2.63, "nearest_neighbours_A": {"S": [2.34, 3.08, 3.08], "Mo": [3.18, 3.18], "Re": [3.31]}}]}, {"minimum_eV": 0.52, "height_A": 3.29, "nearest_neighbours_A": {"S": [2.56, 2.56, 2.58], "Mo": [3.3]}}, {"hop": "climbed", "top_eV": 3.66, "images_height_A": [3.29, 2.95, 3.02, 2.11, 0.59, -0.44, -1.58, -2.78, -2.78], "images_eV": [0.52, 0.36, 0.54, 1.04, 3.66, 3.64, 2.59, 0.0, 0.0], "images_cell_moment_muB": [4.0, 2.0, 0.0, 0.0, 0.0, 0.0, 0.0, 0.0, 0.0], "its_dips_relaxed": [{"minimum_eV": 0.25, "height_A": 2.94, "nearest_neighbours_A": {"S": [2.42, 2.42, 2.45], "Re": [3.43], "Mo": [3.45, 3.46]}}]}, {"minimum_eV": 0.0, "height_A": -2.78, "nearest_neighbours_A": {"S": [2.42, 2.52, 2.52], "Re": [2.98]}}], "crosses_this_far_from_the_axis_A": 0.7, "higher_paths_tops_eV": [5.49]}, "structures": {"about": "Cartesian positions in Å, from r²SCAN+rVV10, of the guest and of 24 of the sheet's atoms about its way.", "cell": [[14.276, 8.242, 0.0], [-14.276, 8.242, 0.0], [0.0, 0.0, 17.0]], "empty": ["Mo 3.18 0.01 0.00", "S -3.18 1.84 1.56", "S -3.18 1.84 -1.56", "Re 0.00 0.00 0.00", "S 1.57 -0.91 1.54", "S 1.57 -0.91 -1.54", "Mo -1.60 2.75 0.00", "S 0.00 1.81 1.54", "S 0.00 1.81 -1.54", "S -1.59 4.58 1.56", "Mo 1.60 2.75 0.00", "S 3.18 1.84 1.56", "S 3.18 1.84 -1.56", "Mo -1.58 -2.76 0.00", "S 0.00 -3.67 1.56", "S 0.00 -3.67 -1.56", "Mo 1.58 -2.76 0.00", "S -3.17 -3.66 1.56", "S -3.17 -3.66 -1.56", "S -4.76 -0.91 1.56", "S -4.76 -0.91 -1.56", "Mo -3.18 0.01 0.00", "S -1.57 -0.91 1.54", "S -1.57 -0.91 -1.54"], "landing_from_above": ["Y -0.15 -0.08 2.93", "Mo 3.24 -0.07 -0.02", "S -3.22 1.88 1.64", "S -3.17 1.77 -1.46", "Re 0.40 0.23 0.02", "S 1.80 -1.02 1.65", "S 1.63 -0.99 -1.53", "Mo -1.63 2.80 0.05", "S 0.02 2.07 1.65", "S -0.04 1.90 -1.53", "S -1.60 4.66 1.55", "Mo 1.56 2.84 -0.02", "S 3.18 1.84 1.49", "S 3.16 1.82 -1.58", "Mo -1.62 -2.79 0.18", "S 0.02 -3.73 1.64", "S -0.05 -3.63 -1.46", "Mo 1.60 -2.81 0.05", "S -3.26 -3.78 1.61", "S -3.13 -3.61 -1.49", "S -4.90 -0.94 1.61", "S -4.69 -0.90 -1.49", "Mo -3.22 0.00 0.18", "S -2.12 -1.23 2.09", "S -1.41 -0.81 -1.15"], "top_of_the_path": ["Y -0.59 -0.34 0.76", "Mo 3.65 -0.28 -0.02", "S -3.23 1.82 1.64", "S -3.17 1.75 -1.44", "Re 1.57 0.91 0.06", "S 1.89 -0.94 1.64", "S 1.66 -0.95 -1.40", "Mo -1.65 2.80 0.10", "S 0.13 2.11 1.64", "S 0.01 1.91 -1.40", "S -1.59 4.67 1.59", "Mo 1.58 3.30 -0.02", "S 3.20 1.85 1.51", "S 3.11 1.79 -1.58", "Mo -1.78 -2.94 0.15", "S -0.04 -3.71 1.64", "S -0.07 -3.62 -1.44", "Mo 1.60 -2.83 0.10", "S -3.41 -3.86 1.60", "S -3.26 -3.72 -1.54", "S -5.05 -1.02 1.60", "S -4.85 -0.96 -1.54", "Mo -3.43 -0.07 0.15", "S -2.34 -1.35 2.11", "S -1.81 -1.04 -1.36"]}, "run_times": ["relaxation with r²SCAN+rVV10 in our DFT code (3 atoms): 6 s on 8 vCPUs (AMD EPYC).", "starting structures, relaxed by the learned potential PET-MAD-S 1.6 (81 atoms): 41 s on 4 vCPUs (AMD EPYC).", "r²SCAN+rVV10 relaxations in our DFT code, with searches for lower electronic states, 14 runs (81 to 82 atoms): 72 to 3,515 s each on 16 vCPUs (AMD EPYC, AMD EPYC 9755, Intel Xeon).", "a search for resting places and paths, by the learned potential PET-MAD-S 1.6 (82 atoms): 1,496 s on 8 vCPUs (Intel Xeon).", "r²SCAN+rVV10 climbing elastic band in our DFT code, with a search for lower electronic states at its top, 5 runs (82 atoms): 2,563 to 6,430 s each on 16 vCPUs (AMD EPYC, AMD EPYC 9755, Intel Xeon).", "single points in our DFT code, with searches for lower electronic states, by r²SCAN+rVV10, rev-vdW-DF2, RPBE, 4 runs (1 to 82 atoms): 77 to 926 s each on 16 vCPUs (AMD EPYC, AMD EPYC 9755).", "HSE06+rVV10 single point in our DFT code, started from r²SCAN+rVV10's, with searches for lower electronic states, 2 runs (82 atoms): 39 to 47 s each on one H100.", "single points in our DFT code, with searches for lower electronic states, by r²SCAN+rVV10 (81 atoms): 264 s on 16 vCPUs (AMD EPYC 9755).", "HSE06+rVV10 single point in our DFT code, started from r²SCAN+rVV10's, with searches for lower electronic states, 2 runs (1 to 81 atoms): 18 to 29 s each on one H200.", "r²SCAN+rVV10 relaxation of the solid metal in our DFT code (2 atoms): 39 s on 8 vCPUs (AMD EPYC)."]}